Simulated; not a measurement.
{"formula": "Nb3Al", "space_group": "Pm-3n", "property": "surface energy and work function", "of": {"face": "(1 0 0)", "terminations": ["half a plane of Nb, with Nb2Al at 1.30 Å beneath it as cut", "half a plane of Nb, with Nb2Al at 1.30 Å beneath it as cut"]}, "method": {"name": "r²SCAN on a slab", "program": "dft", "known_error": "In our r²SCAN tests, work functions were 0.2 eV too low on average and up to 0.7 (37 faces of 16 crystals), and five elements' mean surface energies within 21% of measurement; compounds' are untested."}, "notes": ["The surface stress is rough: in our test on one face of a metal, it went from 0.8 to 1.9 N/m with the mesh and the thickness.", "The cut leaves half of one plane on each side, and a face that ends in a whole plane can have very different values.", "The cut breaks 33.5 Nb–Nb (2.59 to 3.17 Å) and 22.3 Nb–Al (2.90 Å) bonds per nm², for the two new faces together.", "The slab's two sides end in the same planes, but their atoms may lie differently, so its energy and stress are their means, and any pair of numbers has one for each.", "The slab is bare and stoichiometric. A learned potential (PET-OMat) chose its cut and starting positions, from which r²SCAN relaxed it, with its middle held. A reconstruction may have been missed, and no other thickness was tried."], "values": {"mean_surface_energy_J_per_m2": 2.23, "work_function_eV": [3.87, 3.91], "mean_tensile_surface_stress_averaged_over_directions_N_per_m": 2.4, "outer_atoms_move_out_from_slab_middle_A": [{"Nb": -0.11}, {"Nb": -0.14}]}, "structure": {"cell": {"a": 5.184}, "sites": [["Nb", "6c", 0.25, 0, 0.5], ["Al", "2a", 0, 0, 0]], "relaxed_in": "r²SCAN", "starting_structure": "a calculated one from the Materials Project", "slab": {"atoms": 48, "thickness_A": 15.6, "surface_cell": {"a": 5.18, "b": 10.37, "gamma": 90.0}}}, "ground_state": {"method": "r²SCAN", "program": "dft", "energy_above_hull_meV_per_atom": 37, "magnetic_order": "none"}, "notes_on_the_results": {"notes": ["Another cut of this face gives 2.24 J/m², as the mean of its two sides.", "Another cut of this face gives 2.22 J/m²."]}, "run_times": {"this_property": ["The learned potential PET-OMat, first guess at the structure, which DFT may not use (8 atoms): 9 s on 4 vCPUs (AMD EPYC).", "The learned potential PET-OMat, screening and relaxations of candidate slabs, 4 runs (at most 112 atoms): from 45 s (1 face) to 2.3 min (8 faces) on 16 vCPUs (AMD EPYC), summing to 4.7 min.", "r²SCAN relaxation in a fixed cell, 7 runs (cell with vacuum): from 67 s (32 atoms, 25 k-points, 4 steps) to 12 min (64 atoms, 15 k-points, 7 steps) on 16 vCPUs, summing to 40 min.", "r²SCAN single point, 11 runs: from 11 s (16 atoms, 832 k-points) to 4.5 min (64 atoms, 40 k-points, cell with vacuum) on 16 vCPUs, summing to 14 min.", "r²SCAN single point, 3 runs (8 atoms): from 15 s (1,573 k-points) to 42 s (1,584 k-points) on 4 vCPUs (AMD EPYC), summing to 97 s.", "Together these used 16 vCPU-hours.", "These runs were for 7 cuts of its faces together."]}}